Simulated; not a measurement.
{"material": "β-Al₁.₂₅Ga₀.₇₅O₃/β-Ga₂O₃ on β-Ga₂O₃(010)", "family": "junctions of β-Ga₂O₃'s alloys", "design": {"substrate": "beta-Ga2O3", "face": "010", "first": "beta-Al1.25Ga0.75O3", "second": "beta-Ga2O3"}, "junction": "β-Al₁.₂₅Ga₀.₇₅O₃/β-Ga₂O₃ on β-Ga₂O₃(010)", "structure": "β-gallia", "substrate": "β-Ga₂O₃", "face": "(010)", "method": {"program": "dft", "version": "0.2.0 for most permittivities and relaxations of superlattices", "settings": "PAW at 520 eV. Each layer is relaxed in r²SCAN as a strained bulk crystal. Its band edges are those of a dielectric-dependent hybrid, which is PBE0 with its share of exact exchange set once to the inverse of the layer's electronic permittivity in r²SCAN. r²SCAN adds the shifts from a finer k-mesh and from spin–orbit coupling. The potentials at the atoms of an r²SCAN superlattice line up the two layers, whose middles are held while the interfaces relax, and the barriers are the mean of its two interfaces'."}, "check_against_measurements": {"summary": "The barrier for electrons was compared with 10 measured junctions of β-(Al,Ga)₂O₃ on β-Ga₂O₃ (Bhuiyan et al., 2020, 2021 and 2023; Wakabayashi et al., 2018), each a valence offset from photoemission plus measured gaps, with up to 52% Al, which was rounded to eighths. Its mean error was 0.07 eV in a value and 0.12 eV in a change between two junctions, but nine of the ten come from one laboratory and are uncertain by 0.15 to 0.2 eV, and four are on (100), which isn't offered here since its calculated value depends by up to 0.2 eV on where the alloy's cell is cut. The barrier for holes, on which the type of alignment rests, failed its check, and the face's effect, alloys with In or more Al, other substrates and the gaps are unchecked.", "properties": {"barrier for electrons": {"bar": "met", "least_change_taken_as_resolved": "0.2 eV"}}, "failed": {"barrier for holes": "an error in a change of 0.133 eV, against a bar of 0.06 and 0.125 for predicting no change"}}, "warnings": "An alloy is one small ordered cell, the interfaces are undoped, and the atoms don't vibrate. Whether a layer could be grown, or would relax its strain, separate or take another structure, is untested.", "definitions": "The barrier for electrons is the second layer's conduction edge less the first's, and that for holes is the first's valence edge less the second's. Of the four methods, the last is the result, and the only one that the check against measurements speaks of. The substrate only sets the lattice in the plane. Strain is positive under tension, against a lattice that in an alloy is interpolated linearly between calculated ones.", "barriers_from_the_first_layer_into_the_second_eV": {"r²SCAN": {"electrons": -1.169, "holes": 0.278}, "HSE06": {"electrons": -1.109, "holes": 0.232}, "dielectric-dependent hybrid": {"electrons": -1.27, "holes": -0.057}, "that hybrid with spin–orbit coupling": {"electrons": -1.27, "holes": -0.057}}, "calculated_alignment": "between straddling and staggered, as one barrier is under 0.1 eV", "layers": [{"material": "β-Al₁.₂₅Ga₀.₇₅O₃", "is_an_ordered_model_of_an_alloy": true, "strains_along_the_cell_vectors_in_the_plane_percent": [2.09, 2.33], "principal_strains_in_the_plane_percent": [2.06, 2.43], "strain_along_the_growth_percent": -1.56, "mean_bonds_A": {"Al–O": 1.946, "Al–O in tetrahedra": 1.797, "Ga–O in tetrahedra": 1.852}, "electronic_permittivity_r2scan": 3.28, "share_of_exact_exchange": 0.305, "orbitals_of_the_edges_r2scan": {"valence": {"O 2p": 0.98, "Al 3p": 0.006, "Ga 4p": 0.006}, "conduction": {"O 2s": 0.295, "O 2p": 0.07, "Al 3s": 0.232, "Al 3p": 0.006, "Ga 4s": 0.376, "Ga 4p": 0.022}}, "gap_eV": {"r²SCAN": 3.914, "HSE06": 5.047, "dielectric-dependent hybrid": 6.367, "that hybrid with spin–orbit coupling": 6.367}, "structure_before_relaxing_A": {"symbols": ["O", "O", "O", "O", "O", "O", "O", "O", "O", "O", "O", "O", "Al", "Al", "Al", "Al", "Al", "Ga", "Ga", "Ga"], "cell": [[5.809, 0.0, 0.0], [-2.925066, 11.899769, 0.0], [0.0, 0.0, 2.918885]], "positions": [[0.156354, 1.963462, 0.0], [2.764431, 2.05866, 0.0], [0.04208, 5.902285, 0.0], [2.841854, 5.997484, 0.0], [0.119503, 9.841109, 0.0], [2.72758, 9.936307, 0.0], [4.304387, 0.047599, 1.459442], [1.582036, 3.891225, 1.459442], [4.190113, 3.986423, 1.459442], [-1.306179, 7.913346, 1.459442], [1.301898, 8.008545, 1.459442], [-1.420453, 11.85217, 1.459442], [2.990452, 4.045922, 0.0], [-0.106518, 7.853848, 0.0], [1.356015, 1.903963, 1.459442], [1.527919, 9.995806, 1.459442], [4.354899, 1.070979, 0.0], [-1.470965, 10.82879, 0.0], [-0.008432, 4.878905, 1.459442], [2.892366, 7.020864, 1.459442]]}, "structure_after_relaxing_A": {"symbols": ["O", "O", "O", "O", "O", "O", "O", "O", "O", "O", "O", "O", "Al", "Al", "Al", "Al", "Al", "Ga", "Ga", "Ga"], "cell": [[5.809, 0.0, 0.0], [-2.925066, 11.899769, 0.0], [0.0, 0.0, 2.911936]], "positions": [[0.163925, 1.878439, 0.0], [2.797499, 2.056325, 0.0], [0.053176, 5.965688, 0.0], [2.836162, 5.921722, 0.0], [0.130848, 9.830662, 0.0], [2.664833, 9.999186, 0.0], [4.303023, 0.070143, 1.455968], [1.584389, 3.829642, 1.455968], [4.149592, 4.006646, 1.455968], [-1.25969, 7.895209, 1.455968], [1.298085, 8.052184, 1.455968], [-1.403967, 11.906521, 1.455968], [2.960225, 4.025649, 0.0], [-0.058758, 7.851049, 0.0], [1.377301, 1.873881, 1.455968], [1.480697, 10.052212, 1.455968], [4.361417, 1.082642, 0.0], [-1.487827, 10.809181, 0.0], [-0.015688, 4.853231, 1.455968], [2.904098, 7.037479, 1.455968]]}}, {"material": "β-Ga₂O₃", "is_an_ordered_model_of_an_alloy": false, "strains_along_the_cell_vectors_in_the_plane_percent": [0.0, 0.0], "principal_strains_in_the_plane_percent": [0.0, 0.0], "strain_along_the_growth_percent": -0.0, "mean_bonds_A": {"Ga–O": 1.998, "Ga–O in tetrahedra": 1.844}, "electronic_permittivity_r2scan": 3.77, "share_of_exact_exchange": 0.265, "orbitals_of_the_edges_r2scan": {"valence": {"O 2p": 0.986, "Ga 4p": 0.005, "Ga 3d": 0.007}, "conduction": {"O 2s": 0.318, "O 2p": 0.009, "Ga 4s": 0.66, "Ga 4p": 0.012}}, "gap_eV": {"r²SCAN": 3.023, "HSE06": 4.17, "dielectric-dependent hybrid": 5.04, "that hybrid with spin–orbit coupling": 5.041}, "structure_before_relaxing_A": {"symbols": ["O", "O", "O", "O", "O", "O", "O", "O", "O", "O", "O", "O", "Ga", "Ga", "Ga", "Ga", "Ga", "Ga", "Ga", "Ga"], "cell": [[5.809, 0.0, 0.0], [-2.925066, 11.899769, 0.0], [0.0, 0.0, 3.039]], "positions": [[0.156354, 1.963462, 0.0], [2.764431, 2.05866, 0.0], [0.04208, 5.902285, 0.0], [2.841854, 5.997484, 0.0], [0.119503, 9.841109, 0.0], [2.72758, 9.936307, 0.0], [4.304387, 0.047599, 1.5195], [1.582036, 3.891225, 1.5195], [4.190113, 3.986423, 1.5195], [-1.306179, 7.913346, 1.5195], [1.301898, 8.008545, 1.5195], [-1.420453, 11.85217, 1.5195], [2.990452, 4.045922, 0.0], [-0.106518, 7.853848, 0.0], [1.356015, 1.903963, 1.5195], [1.527919, 9.995806, 1.5195], [4.354899, 1.070979, 0.0], [-1.470965, 10.82879, 0.0], [-0.008432, 4.878905, 1.5195], [2.892366, 7.020864, 1.5195]]}, "structure_after_relaxing_A": {"symbols": ["O", "O", "O", "O", "O", "O", "O", "O", "O", "O", "O", "O", "Ga", "Ga", "Ga", "Ga", "Ga", "Ga", "Ga", "Ga"], "cell": [[5.809, 0.0, 0.0], [-2.925066, 11.899769, 0.0], [0.0, 0.0, 3.038931]], "positions": [[0.15384, 1.95406, 0.0], [2.766487, 2.062662, 0.0], [0.036774, 5.905395, 0.0], [2.84716, 5.994374, 0.0], [0.117447, 9.837107, 0.0], [2.730094, 9.945709, 0.0], [4.309693, 0.04449, 1.519465], [1.57998, 3.887223, 1.519465], [4.192627, 3.995825, 1.519465], [-1.308693, 7.903944, 1.519465], [1.303954, 8.012546, 1.519465], [-1.425759, 11.855279, 1.519465], [2.983887, 4.061075, 0.0], [-0.099953, 7.838694, 0.0], [1.36258, 1.88881, 1.519465], [1.521354, 10.01096, 1.519465], [4.352297, 1.077577, 0.0], [-1.468363, 10.822192, 0.0], [-0.00583, 4.872308, 1.519465], [2.889764, 7.027461, 1.519465]]}}], "superlattice": {"thicknesses_A": {"β-Al₁.₂₅Ga₀.₇₅O₃": 10.2, "β-Ga₂O₃": 10.6}, "atoms_held": [2, 5, 9, 12, 16, 19, 22, 25, 29, 32, 36, 39, 44, 47, 50, 53, 58, 61, 64, 67, 71, 74, 78, 81, 85, 88, 93, 96, 100, 103, 107, 110, 113, 116, 121, 124, 127, 130, 135, 138], "structure_before_relaxing_A": {"symbols": ["O", "O", "O", "O", "O", "O", "O", "O", "O", "O", "O", "O", "O", "O", "O", "O", "O", "O", "O", "O", "O", "O", "O", "O", "O", "O", "O", "O", "O", "O", "O", "O", "O", "O", "O", "O", "O", "O", "O", "O", "O", "O", "Al", "Al", "Al", "Al", "Al", "Al", "Al", "Al", "Al", "Al", "Al", "Al", "Al", "Al", "Al", "Al", "Al", "Al", "Ga", "Ga", "Ga", "Ga", "Ga", "Ga", "Ga", "Ga", "Ga", "Ga", "O", "O", "O", "O", "O", "O", "O", "O", "O", "O", "O", "O", "O", "O", "O", "O", "O", "O", "O", "O", "O", "O", "O", "O", "O", "O", "O", "O", "O", "O", "O", "O", "O", "O", "O", "O", "O", "O", "O", "O", "O", "O", "Ga", "Ga", "Ga", "Ga", "Ga", "Ga", "Ga", "Ga", "Ga", "Ga", "Ga", "Ga", "Ga", "Ga", "Ga", "Ga", "Ga", "Ga", "Ga", "Ga", "Ga", "Ga", "Ga", "Ga", "Ga", "Ga", "Ga", "Ga"], "cell": [[5.809, 0.0, 0.0], [-2.925066, 11.899769, 0.0], [0.0, 0.0, 20.828034]], "positions": [[0.163925, 1.878439, 0.0], [0.163925, 1.878439, 2.911936], [0.163925, 1.878439, 5.823872], [0.163925, 1.878439, 8.735808], [2.797499, 2.056325, 2.911936], [2.797499, 2.056325, 5.823872], [2.797499, 2.056325, 8.735808], [0.053176, 5.965688, 0.0], [0.053176, 5.965688, 2.911936], [0.053176, 5.965688, 5.823872], [0.053176, 5.965688, 8.735808], [2.836162, 5.921722, 2.911936], [2.836162, 5.921722, 5.823872], [2.836162, 5.921722, 8.735808], [0.130848, 9.830662, 0.0], [0.130848, 9.830662, 2.911936], [0.130848, 9.830662, 5.823872], [0.130848, 9.830662, 8.735808], [2.664833, 9.999186, 2.911936], [2.664833, 9.999186, 5.823872], [2.664833, 9.999186, 8.735808], [4.303023, 0.070143, 1.455968], [4.303023, 0.070143, 4.367904], [4.303023, 0.070143, 7.27984], [1.584389, 3.829642, 1.455968], [1.584389, 3.829642, 4.367904], [1.584389, 3.829642, 7.27984], [1.584389, 3.829642, 10.191776], [4.149592, 4.006646, 1.455968], [4.149592, 4.006646, 4.367904], [4.149592, 4.006646, 7.27984], [-1.25969, 7.895209, 1.455968], [-1.25969, 7.895209, 4.367904], [-1.25969, 7.895209, 7.27984], [-1.25969, 7.895209, 10.191776], [1.298085, 8.052184, 1.455968], [1.298085, 8.052184, 4.367904], [1.298085, 8.052184, 7.27984], [1.521099, 0.006752, 1.455968], [1.521099, 0.006752, 4.367904], [1.521099, 0.006752, 7.27984], [1.521099, 0.006752, 10.191776], [2.960225, 4.025649, 0.0], [2.960225, 4.025649, 2.911936], [2.960225, 4.025649, 5.823872], [2.960225, 4.025649, 8.735808], [-0.058758, 7.851049, 2.911936], [-0.058758, 7.851049, 5.823872], [-0.058758, 7.851049, 8.735808], [1.377301, 1.873881, 1.455968], [1.377301, 1.873881, 4.367904], [1.377301, 1.873881, 7.27984], [1.480697, 10.052212, 1.455968], [1.480697, 10.052212, 4.367904], [1.480697, 10.052212, 7.27984], [1.480697, 10.052212, 10.191776], [4.361417, 1.082642, 0.0], [4.361417, 1.082642, 2.911936], [4.361417, 1.082642, 5.823872], [4.361417, 1.082642, 8.735808], [-1.487827, 10.809181, 2.911936], [-1.487827, 10.809181, 5.823872], [-1.487827, 10.809181, 8.735808], [-0.015688, 4.853231, 1.455968], [-0.015688, 4.853231, 4.367904], [-0.015688, 4.853231, 7.27984], [2.904098, 7.037479, 1.455968], [2.904098, 7.037479, 4.367904], [2.904098, 7.037479, 7.27984], [2.904098, 7.037479, 10.191776], [0.15384, 1.95406, 11.711242], [0.15384, 1.95406, 14.750173], [0.15384, 1.95406, 17.789104], [2.766487, 2.062662, 11.711242], [2.766487, 2.062662, 14.750173], [2.766487, 2.062662, 17.789104], [2.766487, 2.062662, 0.0], [0.036774, 5.905395, 11.711242], [0.036774, 5.905395, 14.750173], [0.036774, 5.905395, 17.789104], [2.84716, 5.994374, 11.711242], [2.84716, 5.994374, 14.750173], [2.84716, 5.994374, 17.789104], [2.84716, 5.994374, 0.0], [0.117447, 9.837107, 11.711242], [0.117447, 9.837107, 14.750173], [0.117447, 9.837107, 17.789104], [2.730094, 9.945709, 11.711242], [2.730094, 9.945709, 14.750173], [2.730094, 9.945709, 17.789104], [2.730094, 9.945709, 0.0], [4.309693, 0.04449, 10.191776], [4.309693, 0.04449, 13.230707], [4.309693, 0.04449, 16.269638], [4.309693, 0.04449, 19.308569], [1.57998, 3.887223, 13.230707], [1.57998, 3.887223, 16.269638], [1.57998, 3.887223, 19.308569], [4.192627, 3.995825, 10.191776], [4.192627, 3.995825, 13.230707], [4.192627, 3.995825, 16.269638], [4.192627, 3.995825, 19.308569], [-1.308693, 7.903944, 13.230707], [-1.308693, 7.903944, 16.269638], [-1.308693, 7.903944, 19.308569], [1.303954, 8.012546, 10.191776], [1.303954, 8.012546, 13.230707], [1.303954, 8.012546, 16.269638], [1.303954, 8.012546, 19.308569], [-1.425759, 11.855279, 13.230707], [-1.425759, 11.855279, 16.269638], [-1.425759, 11.855279, 19.308569], [2.983887, 4.061075, 11.711242], [2.983887, 4.061075, 14.750173], [2.983887, 4.061075, 17.789104], [-0.099953, 7.838694, 11.711242], [-0.099953, 7.838694, 14.750173], [-0.099953, 7.838694, 17.789104], [-0.099953, 7.838694, 0.0], [1.36258, 1.88881, 10.191776], [1.36258, 1.88881, 13.230707], [1.36258, 1.88881, 16.269638], [1.36258, 1.88881, 19.308569], [1.521354, 10.01096, 13.230707], [1.521354, 10.01096, 16.269638], [1.521354, 10.01096, 19.308569], [4.352297, 1.077577, 11.711242], [4.352297, 1.077577, 14.750173], [4.352297, 1.077577, 17.789104], [-1.468363, 10.822192, 11.711242], [-1.468363, 10.822192, 14.750173], [-1.468363, 10.822192, 17.789104], [-1.468363, 10.822192, 0.0], [-0.00583, 4.872308, 10.191776], [-0.00583, 4.872308, 13.230707], [-0.00583, 4.872308, 16.269638], [-0.00583, 4.872308, 19.308569], [2.889764, 7.027461, 13.230707], [2.889764, 7.027461, 16.269638], [2.889764, 7.027461, 19.308569]]}, "structure_after_relaxing_A": {"symbols": ["O", "O", "O", "O", "O", "O", "O", "O", "O", "O", "O", "O", "O", "O", "O", "O", "O", "O", "O", "O", "O", "O", "O", "O", "O", "O", "O", "O", "O", "O", "O", "O", "O", "O", "O", "O", "O", "O", "O", "O", "O", "O", "Al", "Al", "Al", "Al", "Al", "Al", "Al", "Al", "Al", "Al", "Al", "Al", "Al", "Al", "Al", "Al", "Al", "Al", "Ga", "Ga", "Ga", "Ga", "Ga", "Ga", "Ga", "Ga", "Ga", "Ga", "O", "O", "O", "O", "O", "O", "O", "O", "O", "O", "O", "O", "O", "O", "O", "O", "O", "O", "O", "O", "O", "O", "O", "O", "O", "O", "O", "O", "O", "O", "O", "O", "O", "O", "O", "O", "O", "O", "O", "O", "O", "O", "Ga", "Ga", "Ga", "Ga", "Ga", "Ga", "Ga", "Ga", "Ga", "Ga", "Ga", "Ga", "Ga", "Ga", "Ga", "Ga", "Ga", "Ga", "Ga", "Ga", "Ga", "Ga", "Ga", "Ga", "Ga", "Ga", "Ga", "Ga"], "cell": [[5.809, 0.0, 0.0], [-2.925066, 11.899769, 0.0], [0.0, 0.0, 20.828034]], "positions": [[0.143213, 1.888829, 0.025862], [0.165866, 1.878083, 2.91151], [0.163925, 1.878439, 5.823872], [0.130515, 1.87867, 8.688929], [2.799127, 2.055641, 2.91016], [2.797499, 2.056325, 5.823872], [2.815313, 2.063001, 8.704516], [0.044035, 5.907795, -0.04265], [0.051431, 5.954579, 2.899611], [0.053176, 5.965688, 5.823872], [0.054819, 5.974789, 8.750788], [2.828225, 5.913605, 2.912201], [2.836162, 5.921722, 5.823872], [2.838314, 5.928348, 8.752418], [0.129376, 9.857985, 0.018478], [0.130503, 9.835295, 2.913474], [0.130848, 9.830662, 5.823872], [0.128484, 9.820992, 8.736198], [2.66646, 10.014684, 2.917015], [2.664833, 9.999186, 5.823872], [2.661825, 9.986869, 8.735319], [4.304543, 0.070982, 1.449933], [4.303023, 0.070143, 4.367904], [4.295862, 0.057432, 7.269222], [1.584819, 3.828707, 1.449601], [1.584389, 3.829642, 4.367904], [1.584637, 3.833528, 7.27736], [1.587168, 3.880186, 10.165528], [4.137584, 4.012486, 1.445493], [4.149592, 4.006646, 4.367904], [4.149441, 4.022303, 7.277711], [-1.293491, 7.889629, 1.502313], [-1.25969, 7.895209, 4.367904], [-1.259644, 7.891812, 7.276415], [-1.282116, 7.900462, 10.164502], [1.311998, 8.054848, 1.492831], [1.298085, 8.052184, 4.367904], [1.297928, 8.047916, 7.276121], [1.524412, 0.016132, 1.433873], [1.521099, 0.006752, 4.367904], [1.518927, -0.001965, 7.295157], [1.507133, -0.043505, 10.240982], [2.959144, 4.029582, -0.020194], [2.958785, 4.026211, 2.910502], [2.960225, 4.025649, 5.823872], [2.962765, 4.036219, 8.731433], [-0.05756, 7.845819, 2.921186], [-0.058758, 7.851049, 5.823872], [-0.058522, 7.854431, 8.729248], [1.384013, 1.88, 1.459502], [1.377301, 1.873881, 4.367904], [1.380486, 1.870847, 7.268473], [1.485317, 10.052272, 1.463574], [1.480697, 10.052212, 4.367904], [1.480343, 10.045993, 7.278216], [1.484732, 10.026842, 10.200963], [4.3539, 1.090485, -0.001354], [4.364218, 1.079562, 2.910229], [4.361417, 1.082642, 5.823872], [4.347266, 1.065587, 8.722716], [-1.484519, 10.817871, 2.899015], [-1.487827, 10.809181, 5.823872], [-1.491485, 10.791551, 8.753337], [-0.020589, 4.835519, 1.443274], [-0.015688, 4.853231, 4.367904], [-0.012791, 4.860922, 7.289062], [2.887116, 7.016172, 1.445824], [2.904098, 7.037479, 4.367904], [2.905348, 7.034328, 7.285323], [2.893593, 7.043865, 10.211851], [0.138438, 1.953704, 11.716796], [0.15384, 1.95406, 14.750173], [0.151134, 1.962946, 17.794352], [2.765307, 2.061149, 11.719887], [2.766487, 2.062662, 14.750173], [2.764569, 2.062706, 17.788074], [2.813595, 2.068562, 0.010299], [0.040405, 5.909671, 11.728804], [0.036774, 5.905395, 14.750173], [0.031264, 5.895613, 17.792124], [2.849093, 6.000282, 11.723577], [2.84716, 5.994374, 14.750173], [2.842051, 5.981, 17.778888], [2.83887, 5.926453, -0.039033], [0.130644, 9.848986, 11.665983], [0.117447, 9.837107, 14.750173], [0.120268, 9.840498, 17.795296], [2.686371, 9.966746, 11.656976], [2.730094, 9.945709, 14.750173], [2.719907, 9.962212, 17.796398], [2.699705, 9.976609, 0.030748], [4.300809, 0.029167, 10.161965], [4.303974, 0.039144, 13.23068], [4.309693, 0.04449, 16.269638], [4.313227, 0.095076, 19.361598], [1.581644, 3.885294, 13.228197], [1.57998, 3.887223, 16.269638], [1.588964, 3.871799, 19.359184], [4.17496, 4.004544, 10.172769], [4.193209, 3.998026, 13.232917], [4.192627, 3.995825, 16.269638], [4.161297, 3.993324, 19.350201], [-1.309341, 7.92571, 13.223203], [-1.308693, 7.903944, 16.269638], [-1.322946, 7.912131, 19.30354], [1.309035, 8.058261, 10.17427], [1.305278, 8.02096, 13.225713], [1.303954, 8.012546, 16.269638], [1.307866, 8.019475, 19.304224], [-1.434937, 11.845621, 13.232913], [-1.425759, 11.855279, 16.269638], [-1.419471, 11.853543, 19.282228], [2.991324, 4.058817, 11.710595], [2.983887, 4.061075, 14.750173], [2.989912, 4.048058, 17.796984], [-0.094088, 7.844122, 11.701272], [-0.099953, 7.838694, 14.750173], [-0.097886, 7.836298, 17.794441], [-0.092568, 7.839831, -0.017845], [1.352431, 1.87891, 10.199708], [1.36016, 1.884983, 13.226898], [1.36258, 1.88881, 16.269638], [1.354109, 1.880188, 19.326218], [1.523818, 10.012052, 13.220216], [1.521354, 10.01096, 16.269638], [1.518965, 10.039529, 19.318525], [4.343158, 1.052739, 11.69613], [4.352297, 1.077577, 14.750173], [4.351799, 1.073049, 17.801138], [-1.485173, 10.797121, 11.727596], [-1.468363, 10.822192, 14.750173], [-1.468241, 10.815625, 17.775938], [-1.480238, 10.825041, -0.032308], [-0.011161, 4.872782, 10.216591], [-0.002819, 4.866638, 13.238106], [-0.00583, 4.872308, 16.269638], [-0.01777, 4.842297, 19.29763], [2.893415, 7.032673, 13.237008], [2.889764, 7.027461, 16.269638], [2.883557, 7.004089, 19.301505]]}}, "run_times": ["r²SCAN relaxation of a strained layer in the DFT code, 2 runs (20 atoms): 43 to 55 s each on 16 vCPUs (AMD EPYC, Intel Xeon).", "r²SCAN bands and permittivity of a strained layer in the DFT code, 2 runs (20 atoms): 262 to 545 s each on 16 vCPUs (AMD EPYC, Intel Xeon).", "r²SCAN, HSE06, dielectric-dependent hybrid and spin–orbit levels of a strained layer in the DFT code, 2 runs (20 atoms): 74 s each on 16 vCPUs (AMD EPYC).", "r²SCAN relaxation of the superlattice (140 atoms): 605 s on 16 vCPUs (AMD EPYC)."]}